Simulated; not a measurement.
{"material": "amorphous In₃₇Sn₃₂Ga₃₁ oxide", "family": "amorphous oxide semiconductors", "design": {"base": "In", "second": "Sn", "second_percent": 32, "third": "Ga", "third_percent": 31, "fourth": null, "fourth_percent": 0}, "nominal_atomic_percent": {"Ga": 11.65, "In": 13.91, "O": 62.41, "Sn": 12.03}, "method": "One cell of this glass, which learned potentials quenched from the melt and DFT then relaxed. One cell's values scatter about the glass's. Springs kept the hot anions from pairing. So fast a quench leaves more disorder than a real glass has, and the composition may really crystallise or unmix. VASP then calculated the cells in r²SCAN+rVV10 at one k-point, without spin. A cell counts as relaxed if no force is over 0.15 eV/Å. A learned potential proposes how the ions follow a strain or a field, and directions in which it slides are pinned. That can leave one cell's modulus a fifth too high. The moduli are Voigt's averages, an upper bound. Neighbours are counted within 1.32 times the cation's usual distance to its three nearest anions, and their means are over the cations. The mean bond length averages each kind of bond's median. The formation energy is from the elements' crystals and molecules, whose runs had their own cutoff and k-meshes, with no correction. The electrons' responses are plain r²SCAN's. ε∞ is from our DFT code, by perturbation theory on a 3×3×3 mesh, with the cells as VASP had relaxed them. The ions' part of κ is VASP's, with Born charges from a finite field at one k-point. The spectrum is VASP's, of independent electrons on a 3×3×3 mesh, with the empty bands raised by HSE06's shift. Tauc's line is fitted where α is 30,000 to 200,000 per cm, and no gap is given where it ends well below the cells' lowest transitions. The index is at 633 nm, from our DFT code's ε∞, with that spectrum's dispersion.", "check_against_measurements": {"summary": "Against measurements on dense films and bulk glasses of oxides and oxynitrides, this method's mean error, and its root-mean-square error in a change, were: density 1% low and 5% (45 cases); Young's modulus 18% low and 21% (29 cases); index 1% high and 3% (34 cases); dielectric constant κ 3% low and 37% (76 cases); Tauc gap 13% low and 23% (31 cases, and 1 with no value). Over amorphous materials of all sorts, they were 1% high and 2% for 50 bond lengths, and 1% high and 13% for 53 coordination numbers. No formation energy or thermal conductivity was compared. Those cases had ε∞ from VASP's finite field at one k-point, so the index and κ with our DFT code's ε∞ haven't been compared with measurements.", "properties": {"density": {"bar": "met", "least_change_taken_as_resolved": "12%"}, "Young's modulus": {"bar": "missed, with an error in a change of 21% (23% among films), against a bar of 11% and 64% for predicting no change", "least_change_taken_as_resolved": "26%"}, "refractive index": {"bar": "missed, with an error in a change of 4.1% among films, against a bar of 3.5% and 19% for predicting no change", "least_change_taken_as_resolved": "7%"}, "dielectric constant κ": {"bar": "missed, with an error in a change of 37% (45% among films), against a bar of 15% and 90% for predicting no change", "least_change_taken_as_resolved": "57%"}, "mean bond length": {"bar": "missed, with an error in a change of 2.7% among films, against a bar of 2% and 22% for predicting no change", "least_change_taken_as_resolved": "4%"}, "mean coordination number": {"bar": "missed, with an error in a change of 13% (15% among films), against a bar of 10% and 69% for predicting no change", "least_change_taken_as_resolved": "17%"}}}, "atoms_in_the_cell": {"Ga": 12, "In": 14, "O": 63, "Sn": 12}, "density_g_per_cm3": 6.31, "youngs_modulus_gpa": 109.9, "mean_coordination": 5.474, "mean_bond_length_angstrom": 2.06, "formation_energy_ev_per_atom": -1.834, "static_dielectric_constant": 15.238, "refractive_index": 2.097, "bulk_modulus_gpa": 98.477, "shear_modulus_gpa": 41.819, "electronic_dielectric_constant": 4.171, "hse06_gap_between_levels_at_gamma_ev": 2.2, "failures": [], "structure_from_the_learned_potential": {"cubic_cell_side_angstrom": 10.867, "positions_angstrom": {"Ga": [[10.779, 10.376, 7.012], [3.793, 3.372, 6.864], [5.478, 10.791, 7.274], [0.262, 8.016, 9.293], [3.642, 5.998, 5.077], [2.677, 6.747, 10.023], [2.72, 0.636, 5.95], [3.521, 3.958, 9.717], [8.235, 6.096, 0.014], [1.766, 5.429, 7.267], [5.31, 9.529, 2.8], [8.091, 0.124, 5.621]], "In": [[6.528, 0.571, 10.704], [2.514, 8.559, 6.64], [0.104, 2.472, 6.218], [8.03, 8.66, 8.625], [6.113, 3.661, 0.507], [0.65, 2.216, 2.775], [5.72, 1.605, 4.415], [5.756, 8.178, 0.038], [9.304, 3.147, 10.71], [8.742, 4.003, 3.116], [2.52, 9.656, 0.849], [5.438, 6.086, 8.344], [6.765, 2.698, 8.092], [3.066, 0.712, 9.132]], "O": [[6.225, 9.061, 7.667], [1.354, 1.412, 4.666], [9.718, 0.803, 6.091], [8.805, 0.536, 0.556], [10.859, 9.286, 5.299], [4.55, 0.244, 3.267], [4.218, 7.392, 6.221], [5.98, 1.836, 1.425], [8.913, 4.832, 9.525], [7.048, 6.865, 9.572], [7.865, 4.558, 1.161], [3.573, 10.386, 7.443], [5.398, 4.282, 9.544], [7.634, 0.596, 3.915], [7.919, 5.839, 3.944], [6.97, 9.592, 10.08], [8.119, 9.005, 5.62], [2.746, 5.196, 0.066], [1.39, 4.131, 2.507], [3.616, 2.98, 0.487], [1.548, 7.92, 0.013], [2.587, 9.894, 4.999], [10.54, 3.765, 4.495], [1.462, 10.741, 10.202], [9.979, 6.379, 0.518], [2.822, 6.007, 3.405], [7.432, 2.431, 10.013], [5.123, 5.264, 1.583], [3.027, 2.68, 8.459], [0.978, 9.085, 7.897], [2.688, 4.379, 5.714], [1.251, 8.93, 2.413], [1.708, 6.617, 5.758], [4.062, 0.147, 0.136], [10.674, 6.697, 3.36], [4.289, 8.602, 1.528], [7.092, 3.273, 4.252], [5.879, 8.052, 3.796], [9.826, 2.895, 1.822], [9.601, 7.33, 8.424], [5.565, 10.208, 5.448], [10.327, 0.397, 2.983], [5.313, 5.473, 4.448], [5.556, 3.985, 6.876], [7.155, 7.177, 1.281], [1.27, 0.903, 7.18], [6.887, 1.179, 6.577], [4.148, 1.793, 5.924], [10.149, 9.014, 10.69], [9.749, 6.247, 5.875], [1.374, 6.585, 8.686], [6.781, 6.532, 6.671], [9.466, 10.267, 8.387], [5.411, 1.062, 8.782], [0.282, 4.288, 7.359], [10.532, 1.998, 9.586], [2.047, 0.669, 2.134], [4.287, 7.454, 9.531], [9.232, 8.717, 2.828], [3.435, 5.132, 8.091], [8.216, 4.023, 6.941], [6.714, 10.011, 1.731], [4.009, 2.941, 3.12]], "Sn": [[1.023, 10.34, 3.818], [9.472, 5.435, 7.703], [6.089, 8.314, 5.81], [3.293, 4.511, 1.999], [6.912, 4.802, 5.558], [9.551, 7.824, 4.71], [3.959, 1.435, 1.763], [8.517, 10.587, 2.357], [6.282, 6.322, 2.821], [0.997, 5.322, 4.176], [10.313, 0.121, 10.113], [10.669, 7.856, 1.535]]}}, "structure_relaxed_by_dft": {"cubic_cell_side_angstrom": 10.867, "positions_angstrom": {"Ga": [[10.773, 10.373, 7.007], [3.791, 3.371, 6.844], [5.471, 10.796, 7.269], [0.259, 8.02, 9.296], [3.652, 6.011, 5.068], [2.671, 6.749, 10.03], [2.725, 0.63, 5.941], [3.528, 3.961, 9.699], [8.23, 6.097, 0.017], [1.761, 5.435, 7.262], [5.301, 9.533, 2.834], [8.084, 0.118, 5.62]], "In": [[6.513, 0.575, 10.703], [2.526, 8.554, 6.653], [0.096, 2.469, 6.222], [8.024, 8.659, 8.628], [6.107, 3.661, 0.507], [0.65, 2.21, 2.772], [5.727, 1.631, 4.392], [5.756, 8.2, 0.059], [9.305, 3.137, 10.707], [8.757, 4.017, 3.115], [2.523, 9.654, 0.861], [5.435, 6.115, 8.344], [6.758, 2.704, 8.095], [3.057, 0.711, 9.134]], "O": [[6.218, 9.06, 7.669], [1.357, 1.408, 4.662], [9.713, 0.807, 6.083], [8.804, 0.541, 0.557], [10.838, 9.282, 5.295], [4.541, 0.261, 3.274], [4.237, 7.386, 6.242], [5.984, 1.835, 1.441], [8.913, 4.825, 9.536], [7.038, 6.876, 9.579], [7.845, 4.572, 1.191], [3.568, 10.377, 7.449], [5.409, 4.296, 9.529], [7.625, 0.6, 3.907], [7.941, 5.865, 3.961], [6.964, 9.604, 10.074], [8.119, 8.996, 5.617], [2.739, 5.188, 0.064], [1.403, 4.123, 2.506], [3.641, 2.978, 0.473], [1.54, 7.919, 0.029], [2.583, 9.873, 4.998], [10.546, 3.762, 4.491], [1.458, 10.741, 10.215], [9.98, 6.365, 0.534], [2.829, 6.021, 3.39], [7.426, 2.434, 10.018], [5.121, 5.283, 1.577], [3.023, 2.678, 8.444], [0.979, 9.081, 7.898], [2.669, 4.373, 5.688], [1.244, 8.933, 2.417], [1.729, 6.635, 5.757], [4.069, 0.14, 0.135], [10.693, 6.691, 3.358], [4.278, 8.598, 1.549], [7.119, 3.282, 4.254], [5.88, 8.036, 3.803], [9.836, 2.905, 1.814], [9.59, 7.323, 8.444], [5.561, 10.197, 5.431], [10.325, 0.389, 2.975], [5.327, 5.465, 4.443], [5.56, 3.975, 6.854], [7.166, 7.19, 1.285], [1.268, 0.902, 7.181], [6.887, 1.175, 6.586], [4.159, 1.787, 5.907], [10.133, 9.014, 10.703], [9.784, 6.245, 5.89], [1.365, 6.575, 8.694], [6.795, 6.531, 6.677], [9.462, 10.26, 8.389], [5.396, 1.076, 8.783], [0.283, 4.279, 7.363], [10.52, 1.99, 9.559], [2.051, 0.677, 2.123], [4.283, 7.468, 9.547], [9.229, 8.711, 2.832], [3.444, 5.142, 8.07], [8.217, 4.026, 6.951], [6.704, 9.995, 1.737], [4.02, 2.959, 3.113]], "Sn": [[1.013, 10.332, 3.827], [9.48, 5.431, 7.714], [6.098, 8.31, 5.813], [3.297, 4.521, 1.989], [6.922, 4.805, 5.564], [9.542, 7.802, 4.707], [3.958, 1.439, 1.759], [8.509, 10.581, 2.354], [6.301, 6.318, 2.818], [1.011, 5.312, 4.176], [10.309, 0.119, 10.111], [10.664, 7.854, 1.539]]}}, "run_times": ["r²SCAN response to a field in our DFT code, 4 runs (101 atoms): 28 to 38 s each on one H100."]}